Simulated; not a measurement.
{"formula": "TiFe2Pt8", "space_group": "C2/m", "property": "relaxed structure and formation energy", "method": {"name": "r²SCAN", "program": "our DFT code", "known_error": "On magnetic metals in our tests, it missed measured formation enthalpies by 0.08 eV per atom and volumes by 2% on average. Its competing phases and elements may have used any of our builds. Put on one zero, their energies agreed within 0.13 meV per atom in nine of ten, but about one magnetic run in fifty ended in another state."}, "notes": ["A learned potential took the relaxation's first steps, and DFT finished it. No distortion of lower symmetry was looked for, except any that an order of spins or orbitals brings, so the crystal may be unstable against one.", "The values with spin–orbit coupling rest on a further run, with no atom moved and the spins started along c. All the others leave it out. In our tests on six compounds, our DFT code and VASP differed by 0.01 eV per atom on average in the coupling's effect on the formation energy.", "The hull is built from a list of measured and predicted phases of these elements, in the same method. Most of those were relaxed by a learned potential and then loosely by DFT, which in a few left the potential's cell as it was.", "In our tests the cohesive energies of 22 transition metals missed by 0.4 eV per atom on average, and a compound carries its elements' errors in proportion.", "The states at the Fermi level are averaged over about 0.1 eV.", "A label such as Pt1 counts that element's sites, in the structure's order.", "The formation energy is relative to ω-Ti (lower in r²SCAN than its usual form), ferromagnetic bcc Fe and fcc Pt.", "Our list of phases has no other structure of this formula, so none was compared.", "r²SCAN puts the magnetic metals Cr, Fe and Co too low in energy beside many of their compounds, so one that has been made can seem unstable, most of all where that element is among its competing phases. In our tests, the formation energies of CoSb, Co₂P, Zr₂Co, HfCo₂, FeGe, FeSi and Cr₃Si lay about 0.1 to 0.2 eV per atom above measured ones, but those of Pt's alloys with Cr or Fe (CrPt₃, FePt, FePt₃ and Fe₃Pt) lay about as far below.", "r²SCAN can give a metal moments that are too large, or that the real one lacks, and can choose the wrong order."], "values": {"formation_energy_eV_per_atom": -0.477, "energy_above_hull_meV_per_atom": 66, "cohesive_energy_eV_per_atom": 5.88, "band_gap_eV": 0.0, "states_at_fermi_level_per_eV_per_atom": 0.74, "unenhanced_sommerfeld_coefficient_mJ_per_K2_per_mol_of_atoms": 1.76, "density_g_per_cm3": 17.53, "volume_Å3_per_atom": 14.81, "magnetic_order": "ferromagnetic", "kind_of_order_is_decided_in_this_method": true, "net_moment_μB_per_formula_unit": 7.8, "formation_energy_with_spin_orbit_eV_per_atom": -0.459, "band_gap_with_spin_orbit_eV": 0.0, "states_at_fermi_level_with_spin_orbit_per_eV_per_atom": 0.73, "dimensions_of_bonding": 3, "is_polar": false, "nearest_neighbours_Å": {"Fe–Pt": 2.64, "Pt–Pt": 2.71, "Ti–Pt": 2.72}, "neighbours": {"Ti": "12 Pt at 2.72 to 2.78 Å [cuboctahedron]", "Fe": "10 Pt at 2.64 to 2.77 Å and 2 Fe at 2.92 Å [cuboctahedron]", "Pt1": "3 Fe (2 at 2.64 and 1 at 2.69 Å), 8 Pt at 2.71 to 3.05 Å and 1 Ti at 2.76 Å [cuboctahedron]", "Pt2": "3 Fe (1 at 2.65 and 2 at 2.77 Å), 1 Ti at 2.72 Å and 8 Pt at 2.72 to 2.79 Å [cuboctahedron]", "Pt3": "7 Pt at 2.71 to 2.79 Å, 3 Fe (2 at 2.73 and 1 at 2.74 Å) and 2 Ti at 2.77 Å [cuboctahedron]", "Pt4": "1 Fe at 2.68 Å, 9 Pt at 2.73 to 2.86 Å and 2 Ti at 2.78 Å [cuboctahedron]"}, "shortest_distances_of_other_pairs_Å": {"Ti–Fe": 3.85, "Ti–Ti": 3.93}, "lowest_mixture_of_other_formulas": [{"formula": "TiFePt6", "space_group": "P4/mmm", "share_of_atoms": 0.727, "formation_energy_eV_per_atom": -0.629, "structure_is_from": "Alexandria"}, {"formula": "FePt3", "space_group": "Pm-3m", "share_of_atoms": 0.182, "formation_energy_eV_per_atom": -0.297, "structure_is_from": "the Materials Project"}, {"formula": "FePt", "space_group": "P4/mmm", "share_of_atoms": 0.091, "formation_energy_eV_per_atom": -0.341, "structure_is_from": "the Materials Project"}], "energy_above_that_mixture_meV_per_atom": 66}, "structure": {"cell": {"a": 13.936, "b": 3.928, "c": 6.225, "beta": 107}, "sites": [["Ti", "2a", 0, 0, 0], ["Fe", "4i", 0.2771, 0, 0.3547], ["Pt", "4i", 0.1015, 0, 0.4524], ["Pt", "4i", 0.1814, 0, 0.9183], ["Pt", "4i", 0.3611, 0, 0.8121], ["Pt", "4i", 0.4553, 0, 0.2732]], "relaxed_in": "r²SCAN", "before_relaxation": {"source": "a calculated one from the Alexandria database", "space_group": "C2/m", "cell": {"a": 14.07, "b": 3.938, "c": 6.243, "beta": 106.6}, "sites": [["Ti", "2a", 0, 0, 0], ["Fe", "4i", 0.276, 0, 0.3583], ["Pt", "4i", 0.0999, 0, 0.4518], ["Pt", "4i", 0.1817, 0, 0.9163], ["Pt", "4i", 0.3615, 0, 0.8119], ["Pt", "4i", 0.4548, 0, 0.2717]]}}, "run_times": {"relaxation_and_ground_state": ["The learned potential PET-OMat, first guess at the structure, which DFT may not use (11 atoms): 11 s on 4 vCPUs (AMD EPYC).", "Our DFT code, r²SCAN single point (11 atoms, 72 k-points, spin-polarised): 18 s on 4 vCPUs (AMD EPYC).", "Our DFT code, r²SCAN single point, 21 runs: from 11 s (11 atoms, 336 k-points, light settings) to 2.6 min (44 atoms, 160 k-points, spin-polarised) on 16 vCPUs (AMD EPYC), summing to 12 min.", "Our DFT code, r²SCAN relaxation, 3 runs (spin-polarised): from 29 s (11 atoms, 240 k-points, 6 steps) to 1.7 min (44 atoms, 60 k-points, 4 steps) on 16 vCPUs (AMD EPYC), summing to 3.2 min.", "Our DFT code, r²SCAN single point with band energies (11 atoms, 640 k-points, bands at 404 k-points, spin-polarised): 36 s on 16 vCPUs (AMD EPYC).", "Our DFT code, r²SCAN single point with density of states (11 atoms, 135 k-points, 1,080-point k-mesh for the density of states, spin-polarised): 16 s on 16 vCPUs (AMD EPYC).", "Our DFT code, r²SCAN+SOC single point with density of states (11 atoms, 135 k-points, 1,080-point k-mesh for the density of states): 82 s on 16 vCPUs (AMD EPYC).", "Together these used 4.7 vCPU-hours."]}}